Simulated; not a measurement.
{"series": "MoCl4* + B* → MoCl3* + BCl* on Mo(110)", "what_changes": "the layer that covers the face", "about": "These values are gathered from the members' own records, and the series may have further members that aren't given here. A pair of members is compared in the methods that have both. The methods disagree on it if two put it in opposite orders, each by more than any stated margin, and it's otherwise too close to tell if one is within that margin. Signs are counted likewise. A percentage is null where the mean size is within the margin. Agreement between methods doesn't show that they're right.", "quantities": [{"quantity": "the top above the reactants, in eV", "methods_and_checks": ["Plane-wave PAW DFT. rev-vdW-DF2 made the structures and vibrations, from starts that learned potentials proposed, and r²SCAN+rVV10, optB88-vdW and RPBE are single points on those structures. optB88-vdW is close kin to rev-vdW-DF2, so their agreement shows little. RPBE has no dispersion, so it binds large fragments too weakly, to the slab and to each other. A star marks what is adsorbed. Energies are electronic, with no zero-point energy unless they say so. PET-MAD ran with D3 dispersion. A covered cell keeps its whole layer, and no barrier to getting through that is counted. Against 15 barriers of small molecules on Ru, Rh, Ir and NiAl, derived from measurements (three are those of functionals that match molecular beams, one of them RPBE), the mean absolute error was 0.41 eV (46% of the mean size) in rev-vdW-DF2, 0.50 (55%) in r²SCAN+rVV10, 0.35 (39%) in optB88-vdW and 0.16 (18%) in RPBE. On average rev-vdW-DF2 put the 7 from the gas 0.56 eV (77%) too low, the 5 splittings on the surface 0.29 eV (31%) too low and the 3 recombinations 0.28 eV (22%) too high. In rev-vdW-DF2, 29 differences between them of over 0.2 eV (0.87 on average) were 58% off, and 86% had the right sign. So rev-vdW-DF2 missed our pass mark (0.2 eV and 25%, with differences under 50% off and 85% right in sign). RPBE met it. Trends between faces are barely tested. No measured case had a halogen, a precursor or a large ligand, or was on Mo or a silicide. That check is of clean faces. Among spectators only two values were checked, water's binding among O on Ru and CO's barrier to burning among O on Rh (with 0.44 of a layer, against the measured 0.5), and the mean absolute error was 0.18 eV (20% of the mean size) in rev-vdW-DF2, 0.33 (37%) in r²SCAN+rVV10, 0.18 (21%) in optB88-vdW and 0.27 (30%) in RPBE. These are too few for a pass."], "members": [{"member": "none", "rev-vdW-DF2": 0.99, "r²SCAN+rVV10": 1.1, "optB88-vdW": 1.01, "RPBE": 0.92}, {"member": "B*, 26 in the cell, or 23.2 a nm²", "note": "Its own record lists doubts.", "rev-vdW-DF2": 0.97, "r²SCAN+rVV10": 1.23, "optB88-vdW": 0.92, "RPBE": 0.99}], "agreement": {"margin": 0.05, "all methods but RPBE": {"on_each_member's_sign": {"agree": 2, "disagree": 0}, "on_each_pair's_order": {"agree": 0, "disagree": 1}}, "all methods": {"on_each_member's_sign": {"agree": 2, "disagree": 0}, "on_each_pair's_order": {"agree": 0, "disagree": 1}}, "r²SCAN+rVV10 against rev-vdW-DF2": {"on_each_member's_sign": {"agree": 2, "disagree": 0}, "on_each_pair's_order": {"agree": 0, "disagree": 0, "too_close_to_tell": 1}, "mean_difference": 0.185, "mean_absolute_difference_as_percent_of_the_mean_size": 18.9, "mean_absolute_difference_in_changes_between_members_as_percent_of_their_mean_size": null}, "optB88-vdW against rev-vdW-DF2": {"on_each_member's_sign": {"agree": 2, "disagree": 0}, "on_each_pair's_order": {"agree": 0, "disagree": 0, "too_close_to_tell": 1}, "mean_difference": -0.015, "mean_absolute_difference_as_percent_of_the_mean_size": 3.6, "mean_absolute_difference_in_changes_between_members_as_percent_of_their_mean_size": null}, "RPBE against rev-vdW-DF2": {"on_each_member's_sign": {"agree": 2, "disagree": 0}, "on_each_pair's_order": {"agree": 0, "disagree": 0, "too_close_to_tell": 1}, "mean_difference": -0.025, "mean_absolute_difference_as_percent_of_the_mean_size": 4.6, "mean_absolute_difference_in_changes_between_members_as_percent_of_their_mean_size": null}}}]}